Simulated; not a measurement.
{"formula": "Ag2SnSe2S", "space_group": "Cmc2_1", "property": "point defect", "of": {"defect": "N on Se's site"}, "method": {"name": "HSE06 supercell at one k-point, with the atoms held where r²SCAN+rVV10 left them after a search in PBEsol, and corrected for its size", "program": "VASP 6.6.1, with our DFT code for the band gap and the permittivities, and pydefect 0.10.1 for the correction", "known_error": "Only two deep acceptors' levels were checked, which were 0.06 and 0.13 eV deeper than measured."}, "notes": ["Charges from +1 to −1 were calculated, in a supercell of 48 atoms whose images lie 10.0 Å apart. There, at one mean-value k-point, away from Γ, VASP relaxed nine defect structures with PBEsol, and then, with r²SCAN+rVV10, the best at each charge that the defect held. A relaxation stops, often at its first step in the second functional, once it is predicted to gain under 4 meV more in the first or 8 meV in the second, and that gain is counted. One that runs out of steps may have up to 50 meV left. The size correction (after Kumagai and Oba) uses a static permittivity of 10.4 to 13.2 by axis, from our DFT code's perturbation theory with r²SCAN. That functional gives this crystal a direct gap of only 0.35 eV, so the permittivity is a rough one, from a coarse k-mesh that avoids the points of high symmetry.", "VASP then ran HSE06 on three of the defect's structures and on the perfect cell, with the atoms held. Those are the states that were stable in r²SCAN or might become so, and the hybrid hasn't tested any other charge. The valence-band top is the perfect cell's highest level, moved by r²SCAN's step from its k-point to the true top, and the gap of 0.8 eV is HSE06's by our DFT code. These values leave out spin–orbit coupling, which hardly changes the ground state's gap.", "Only the nearest neighbours are listed, so longer bonds may be left out.", "The remaining notes are on the crystal's structure and ground state.", "r²SCAN+rVV10 puts Cu's and Ag's filled d levels too high, so such a compound's gap is typically 0.6 to 1.1 eV too narrow, and can close."], "structure": {"cell": {"a": 12.493, "b": 7.324, "c": 6.826}, "sites": [["Ag", "8b", 0.1465, 0.1598, 0], ["Sn", "4a", 0, 0.3315, 0.4779], ["Se", "8b", 0.1699, 0.178, 0.3801], ["S", "4a", 0, 0.3517, 0.8466]], "relaxed_in": "r²SCAN+rVV10", "starting_structure": "a calculated one from the Alexandria database"}, "values": {"host_band_gap_eV": 0.81, "stable_charges": [0, -1], "transition_levels": [{"charges": "0/-1", "above_valence_band_eV": 0.46, "below_conduction_band_eV": 0.35}]}, "ground_state": {"method": "r²SCAN+rVV10", "program": "our DFT code", "energy_above_hull_meV_per_atom": 39, "magnetic_order": "none"}, "notes_on_the_results": {"notes": ["As the Fermi level rises through the gap, the defect's charge goes from 0 to −1. (0/−1) lies 0.46 eV above the valence-band top and 0.35 eV below the conduction-band bottom. No positive state was found to be stable in the gap (though the crossing (+1/0) lies only 0.30 eV inside the valence band).", "Counting from the valence-band top, the study from r²SCAN+rVV10's energies, in the same gap, has (+1/0) at 0.07 eV; (0/−1) at 0.55 eV. Not all of that study's levels are settled.", "At a charge of −1, it has 1 Sn at 1.97 Å and 3 Ag at 2.16 to 2.21 Å, where Se had 1 Sn at 2.49 Å and 3 Ag at 2.61 to 2.71 Å, and lies 0.4 Å off the site, and one Ag atom has moved 0.9 Å towards the defect's site. At a charge of 0, with one unpaired electron and 42% of the atoms' spin on one N, it has 1 Sn at 2.01 Å and 3 Ag at 2.14 to 2.21 Å, where Se had 1 Sn at 2.49 Å and 3 Ag at 2.61 to 2.71 Å, and lies 0.3 Å off the site, and 2 Ag atoms have moved 0.8 to 0.9 Å towards the defect's site."]}, "run_times": {"this_property": ["Our DFT code, r²SCAN single point, 2 runs (12 atoms): 26 s (36 k-points) and 39 s (120 k-points) on 4 vCPUs (Intel Xeon).", "Our DFT code, r²SCAN single point with band energies (12 atoms, 72 k-points, bands at 84 k-points): 13 s on 16 vCPUs (AMD EPYC).", "Our DFT code, r²SCAN single point with band energies, 2 runs (12 atoms): 22 s (64 k-points, bands at 4 k-points) and 36 s (72 k-points, bands at 8 k-points) on 4 vCPUs.", "Our DFT code, HSE06 single point with band energies, 2 runs (12 atoms, 60 k-points): 3.0 min (bands at 1 k-point) and 5.2 min (bands at 5 k-points) on 16 vCPUs (AMD EPYC).", "Our DFT code, HSE06 single point (12 atoms, 60 k-points): 1.9 min on 16 vCPUs (AMD EPYC).", "Our DFT code, r²SCAN DFPT permittivity and Born charges with their ground state (12 atoms, 36 k-points): 4.1 min on 16 vCPUs (AMD EPYC).", "Our DFT code, r²SCAN DFPT Γ-point phonons with their ground state (12 atoms, 36 k-points): 16 min on 16 vCPUs (AMD EPYC).", "pydefect, finite-size charge corrections, 16 runs: 2 to 4 s each on 4 vCPUs (Intel Xeon), summing to 43 s.", "Its runs, timed or not, include those on the perfect crystal, and the semilocal search for the defect's structures."]}}